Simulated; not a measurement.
{"formula": "Y2Ni2Zn", "space_group": "Immm", "property": "plasma frequency and Fermi velocity", "method": {"name": "r²SCAN", "program": "The DFT code and BoltzTraP2 26.3.1", "known_error": "In our tests on 28 metals, its plasma frequencies missed the measured ones by 13% in the median and were mostly too high, most of all in the magnets Fe and FeSn, at 1.7 and 2.6 times the measured."}, "notes": ["BoltzTraP2 interpolated the bands from 356 irreducible k-points. The sums over the Fermi surface are at 300 K, without spin–orbit coupling. The plasma frequency is Drude's, unscreened. All electrons are taken to have one mean free path λ, which isn't calculated. Correlations that make electrons heavier are left out."], "caution": "The crystal's structure or ground state is in some doubt; see the notes after the results.", "values": {"plasma_frequency_eV": 3.89, "rms_fermi_velocity_1e5_m_per_s": 4.38, "resistivity_times_mean_free_path_1e-16_ohm_m2": 15.0, "lowest_plasma_frequency_eV": 2.83, "highest_plasma_frequency_eV": 5.33, "resistivity_times_mean_free_path_along_best_axis_1e-16_ohm_m2": 8.93, "resistivity_times_mean_free_path_along_worst_axis_1e-16_ohm_m2": 24.4}, "structure": {"cell": {"a": 4.216, "b": 5.349, "c": 8.104}, "sites": [["Y", "4i", 0, 0, 0.297], ["Ni", "4g", 0, 0.27, 0], ["Zn", "2b", 0, 0.5, 0.5]], "relaxed_in": "r²SCAN", "starting_structure": "a calculated one from the Alexandria database"}, "ground_state": {"method": "r²SCAN", "program": "dft", "energy_above_hull_meV_per_atom": 0, "magnetic_order": "none"}, "notes_on_the_results": {"notes": ["The plasma frequency is 5.33 eV along a, 3.01 along c and 2.83 along b, with a root mean square of 3.89. On their own k-mesh, these sums have 0.55 states per eV and atom at the Fermi level.", "The resistivity times λ is 8.93 × 10⁻¹⁶ Ω m² along a, 21.5 along c and 24.4 along b, with a harmonic mean of 15.0.", "The remaining notes are on the crystal's structure and ground state.", "Learned potentials relaxed some other structures of this formula and put them higher, and DFT didn't calculate them, so one may still be lower."]}, "run_times": {"this_property": ["r²SCAN single point with band energies, 3 runs (5 atoms, 576 k-points): from 12 s (bands at 152 k-points) to 18 s (bands at 356 k-points) on 4 vCPUs (AMD EPYC), summing to 46 s.", "BoltzTraP2, band interpolation and Boltzmann transport, 2 runs (5 atoms, 4 bands): 3 s (152 irreducible k-points) and 4 s (356 irreducible k-points) on 4 vCPUs (AMD EPYC).", "Together these used 3.5 vCPU-minutes."]}}